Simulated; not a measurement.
{"formula": "K2AgIn3Se6", "space_group": "C2/c", "property": "the band gap as a Kohn–Sham gap plus an explicit derivative discontinuity", "method": {"name": "the GLLB-SC potential, starting from the crystal as relaxed in r²SCAN+rVV10", "program": "GPAW 26.7.0", "run_in": "GLLB-SC", "in_general": "Kuisma and colleagues' potential (2010) models exact exchange, and jumps when an electron is added. It runs self-consistently on the ground state's structure, in any antiferromagnetic order, without spin–orbit coupling. Against measured gaps (Tran and Blaha's list, 2017), at measured cells, ours err by 0.35 eV without bias for 29 common s–p semiconductors. They average 0.8 eV too high for 19 wide-gap insulators, and 0.9 too low for four copper(I) compounds. GPAW gives the levels and the discontinuity, and our own scripts find the band edges. Any check in JDFTx uses pseudopotentials from an atomic solver of our own, since it can't read GPAW's files."}, "values": {"band_gap_in_GLLB-SC_in_eV": 2.5, "excess_of_the_least_direct_gap_over_the_band_gap_in_GLLB-SC_in_eV": 0}, "structure": {"cell": {"a": 11.674, "b": 11.668, "c": 21.268, "beta": 98.1}, "sites": [["K", "8f", 0.07, 0.1775, 0.0837], ["K", "8f", 0.1545, 0.4504, 0.4163], ["Ag", "4e", 0, 0.0628, 0.25], ["Ag", "4e", 0, 0.5667, 0.25], ["In", "8f", 0.0355, 0.1845, 0.8901], ["In", "8f", 0.2132, 0.4364, 0.6107], ["In", "8f", 0.247, 0.186, 0.75], ["Se", "8f", 0.046, 0.3345, 0.5375], ["Se", "8f", 0.0995, 0.4258, 0.1743], ["Se", "8f", 0.118, 0.0531, 0.6736], ["Se", "8f", 0.1396, 0.2018, 0.3262], ["Se", "8f", 0.1565, 0.0363, 0.9628], ["Se", "8f", 0.1563, 0.317, 0.8267]], "relaxed_in": "r²SCAN+rVV10", "starting_structure": "a calculated one from the Materials Project"}, "notes_on_the_results": {"notes": ["Band gap in GLLB-SC, by GPAW, on the structure that r²SCAN+rVV10 gave: 2.50 eV, direct, at Γ.", "The Kohn–Sham levels lie 1.72 eV apart, and the derivative discontinuity raises the empty ones by 0.77 eV.", "Band gap in r²SCAN+rVV10 itself, by our DFT code in the ground state: 1.58 eV, direct, at Γ."]}, "run_times": {"this_calculation": ["GPAW, GLLB-SC ground state and band-edge search (48 atoms, 9 k-points): 3.1 h on 16 vCPUs (Intel Xeon)."]}}